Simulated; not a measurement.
{"formula": "CaLa2Ta2N6", "space_group": "I4/mmm", "property": "infrared spectrum", "method": {"name": "r²SCAN, from the harmonic vibrations at Γ and the Born charges", "program": "dft", "known_error": "In our tests of r²SCAN on 200 measured infrared and Raman lines of 41 crystals, half of the frequencies were within 1.6% and nine in ten within 7%, soft ones worst, but no intensity was compared with a measurement."}, "notes": ["By symmetry, the optical modes are 4A1g + B1g + 5Eg, seen in Raman spectra alone; 4A2u + 5Eu, seen in infrared spectra alone; and B2u, seen in neither.", "Only a few kinds of bond are examined in naming a mode's motion, so it may also stretch others.", "The lines are at their harmonic, transverse frequencies. Stability away from Γ wasn't calculated. Intensities are areas, averaged over directions and for a mole of the formula as it's written. A relative one has the largest as 100, and is null where symmetry forbids the line. Brackets give the direction of the field that is absorbed. Only the main shares of the kinetic energy are given.", "The values leave out spin–orbit coupling."], "caution": "Some of these results are doubtful; see the notes after them.", "values": {"infrared_active_lines": 9, "strongest_line_cm-1": null}, "structure": {"cell": {"a": 4.051, "c": 19.847}, "sites": [["Ca", "2a", 0, 0, 0], ["La", "4e", 0, 0, 0.1781], ["Ta", "4e", 0, 0, 0.4007], ["N", "4e", 0, 0, 0.3041], ["N", "8g", 0, 0.5, 0.0839]], "relaxed_in": "r²SCAN", "starting_structure": "a calculated one, made by putting other elements into a structure from the Materials Project or the Crystallography Open Database and relaxing it with the learned potential PET-OMat"}, "ground_state": {"method": "r²SCAN", "program": "dft", "energy_above_hull_meV_per_atom": 14, "magnetic_order": "none"}, "notes_on_the_results": {"notes": ["In r²SCAN the gap is only 0.29 eV, under the 0.3 eV that we ask of an infrared spectrum. So the spectrum's numbers are only as calculated, and none but the number of lines counts as a value.", "The second strongest line, at 158 cm⁻¹, is 94% as strong as the strongest, so a small error could make them change places.", "The Born charges, as means over directions and each element's atoms, are 2.86 for Ca, 3.52 for La, 6.94 for Ta and −3.97 for N. A line's dipole needn't follow from the mean Born charges, since their principal values run from 2.19 to 4.20 for Ca, from 2.89 to 8.97 for Ta and from −7.15 to −2.24 for N.", "The remaining notes are on the crystal's structure and ground state.", "In r²SCAN, a gap as narrow as this crystal's is often half the real one, or less."]}, "run_times": {"this_property": ["r²SCAN DFPT Γ-point phonons, permittivity and Born charges with their ground state (11 atoms, 243 k-points, further k-points of its own for the field's response): 45 s on 16 vCPUs (AMD EPYC)."]}}